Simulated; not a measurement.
{"molecule": "CH2BrI", "what": "The cross section and rate for the ionisation of bromoiodomethane by electrons, with its polarisability, in the gas", "formula": "CH2BrI", "about": "Each species is calculated as one molecule in vacuum, in its lowest form found. Molecules are chosen to fill series, and some have never been made.", "series": ["The ions of CBrIX2, in the gas", "The ions of CH2IX, in the gas", "The ions of CH2BrX, in the gas", "The ions of CHₙBrI, in the gas"], "method": {"structure": "The lowest form found of the neutral, a singlet, from starts that the learned potential OrbMol-v2 proposed. It was relaxed in ωB97X-D3(BJ), in PySCF.", "cross_section": "The binary-encounter-Bethe (BEB) model of Kim and Rudd (Phys. Rev. A 50, 3954), a formula with no fitted constant, on the binding and kinetic energies of Hartree–Fock orbitals from PySCF 2.15.1. Those are in def2-TZVP. The level with the largest share (92%) of the orbital that ωB97X-D3(BJ)'s ion lacks is moved to ωB97M-V's vertical ionisation energy, as is any that lies above that, and the others keep Hartree–Fock's energies, which are often too deep. The rates depend strongly on those levels, so they're rougher than the peak. It's the total over all the ions that a collision gives, but leaves out excitation followed by autoionisation. Orbitals of like energies are listed together. Atoms beyond Ne have that basis uncontracted, and SBKJC core potentials, after Huo and Kim (Chem. Phys. Lett. 319, 576). Ionisation from those cores is left out.", "on_G₀W₀'s_levels": "The same sum, on ωB97X-D3(BJ)'s orbitals in that basis, with their binding energies from PySCF's G₀W₀ (density-fitted, by analytic continuation), and with no level moved. Each estimates a band of the photoelectron spectrum, without spin–orbit coupling, though beyond about 20 eV a real band often breaks up into satellites. Levels that DFT puts deeper than 40 eV only keep DFT's energies, and are marked so. A level's make-up is Löwdin's, in the free atoms' orbitals.", "dipole_and_polarisability": "ωB97M-V without its VV10 term, in PySCF, with all electrons in x2c-TZVPPall and diffuse functions. The polarisability is the electronic part alone, from the dipole in small static fields."}, "checks_against_measurements": ["On 13 measured peak cross sections of main-group molecules (etchants, CO2 and halides of Si, Ga, Ge and Sn), BEB on Hartree–Fock's levels is off by a mean of 1.54 Å² (20.6%), and it misses the limits that were set beforehand (20% in values, 50% in their differences, and 85% of those with the right sign). Its mean signed error is -9.8%, and its largest is 3.71 Å². Its differences between related molecules are 38% off, and 10 of the 11 that are clearly not zero have the right sign. On those 13, BEB on G₀W₀'s levels is off by 22.7%, and misses the limits too. On 7 more (alcohols, oxides of nitrogen and C2H2), which are too few to judge, the two are off by 12.5% and 20.6%, or 16.1% and 19.5% with a rough value for SiMe4.", "The rates, and the cross sections away from the peak, aren't checked.", "On 240 measured photoelectron bands up to 20 eV, of 50 small closed-shell molecules with no metal (matched in order), G₀W₀ is off by a mean of 0.24 eV (1.6%) and at most 1.0 eV, which passes the limit of 3% that was set beforehand. On 58 measured first bands of closed shells, many with heavy atoms, G₀W₀ is off by a mean of 0.15 eV (1.3%) and at most 0.5 eV, which passes the limit of 3% that was set beforehand. Radicals' aren't checked.", "On 16 measured polarisabilities (of hydrides, halides, three metallocenes and OsO4), ωB97M-V is off by a mean of 0.31 Å³ (3.6%), which passes the limit of 6% that was set beforehand, as do its trends. It had no case like this one, so this counts as unchecked."], "vertical_ionisation_energy_eV": {"ωB97M-V": 9.57, "PBE0-D3(BJ)": 9.44, "r²SCAN-D4": 9.37, "B2GP-PLYP-D3(BJ)": 9.55, "CCSD(T)": 9.62}, "Hartree–Fock_orbitals_[binding_eV,kinetic_eV,electrons]": [[10.1, 15.2, 2, "moved to the ionisation energy"], [10.3, 14.4, 2], [11.3, 19.2, 4], [13.9, 20.7, 2], [15.2, 22.6, 2], [17.8, 25.7, 2], [22.9, 21.1, 2], [26.1, 18.6, 2], [30.0, 19.8, 2], [308.7, 436.2, 2]], "BEB_cross_section_Å²": {"10 eV": 0.0902, "12 eV": 1.03, "15 eV": 2.96, "20 eV": 5.87, "30 eV": 9.32, "50 eV": 11.6, "70 eV": 11.7, "100 eV": 10.8, "200 eV": 8.06, "500 eV": 4.5, "1000 eV": 2.67}, "its_peak": {"eV": 60, "Å²": 11.7}, "BEB_rate_coefficient_for_Maxwellian_electrons_m³_per_s": {"kT = 2 eV": {"value": 5e-16, "with_the_methods'_highest_and_lowest_ionisation_energies": [5e-16, 5.4e-16]}, "kT = 3 eV": {"value": 3.7e-15, "with_the_methods'_highest_and_lowest_ionisation_energies": [3.7e-15, 3.9e-15]}, "kT = 5 eV": {"value": 2.2e-14, "with_the_methods'_highest_and_lowest_ionisation_energies": [2.2e-14, 2.2e-14]}, "kT = 10 eV": {"value": 9.8e-14, "with_the_methods'_highest_and_lowest_ionisation_energies": [9.8e-14, 1e-13]}}, "on_G₀W₀'s_levels": {"G₀W₀_levels_[binding_eV,kinetic_eV,electrons,make-up]": [[9.9, 15.4, 4, "86% I 5p"], [10.8, 19.1, 4, "80% Br 4p"], [13.4, 21.4, 2, "34% C 2p, 31% I 5p"], [14.5, 23.2, 2, "39% C 2p, 35% Br 4p"], [16.3, 25.6, 2, "59% C 2p, 30% H 1s"], [20.5, 24.2, 2, "40% I 5s"], [22.9, 17.3, 2, "41% I 5s, 25% Br 4s"], [26.0, 19.4, 2, "52% Br 4s, 25% C 2s"], [282.4, 435.7, 2, "100% C 1s", "DFT's"]], "BEB_cross_section_Å²": {"10 eV": 0.0322, "12 eV": 1.16, "15 eV": 3.22, "20 eV": 6.31, "30 eV": 10.1, "50 eV": 12.4, "70 eV": 12.5, "100 eV": 11.6, "200 eV": 8.56, "500 eV": 4.76, "1000 eV": 2.82}, "its_peak": {"eV": 60, "Å²": 12.6}, "BEB_rate_coefficient_for_Maxwellian_electrons_m³_per_s": {"kT = 2 eV": 5.4e-16, "kT = 3 eV": 4e-15, "kT = 5 eV": 2.3e-14, "kT = 10 eV": 1.1e-13}, "agreement": "Its first level, at 9.84 eV, is within 1% of ωB97M-V's vertical ionisation energy without its spin–orbit shift. Its peak is 7% above that on Hartree–Fock's levels, and its rate at kT = 3 eV is 8% above theirs."}, "in_ωB97M-V": {"dipole_moment_D": 1.29, "mean_polarisability_Å³": 10.5}, "atoms_in_ωB97X-D3(BJ)_Å": "C 0.000 0.000 0.000; H 0.786 -0.599 -0.445; H 0.296 1.039 0.087; Br -0.347 -0.675 1.761; I -1.685 -0.092 -1.269", "run_times": ["ωB97X-D3(BJ) relaxations of a neutral species, with its vibrations, and its single points in four functionals and with spin–orbit coupling, and its ions at that structure, its Hartree–Fock orbitals and its dipole in small fields, in PySCF (5 atoms): 564 s on 4 vCPUs (AMD EPYC).", "ωB97X-D3(BJ) single points of a neutral and its cation, with the neutral's Hartree–Fock orbitals and G0W0 levels, in PySCF (5 atoms): 32 s on 4 vCPUs (AMD EPYC)."]}